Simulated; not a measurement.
{"material": "amorphous Ti₅₆Al₃₀Ge₁₄ oxide", "family": "optical oxide films and glasses", "design": {"base": "Ti", "second": "Ge", "second_percent": 14, "third": "Al", "third_percent": 30, "fourth": null, "fourth_percent": 0}, "nominal_atomic_percent": {"Al": 10.53, "Ge": 4.91, "O": 64.91, "Ti": 19.65}, "method": "One cell of this glass, which learned potentials quenched from the melt and DFT then relaxed. One cell's values scatter about the glass's. Springs kept the hot anions from pairing. So fast a quench leaves more disorder than a real glass has, and the composition may really crystallise or unmix. VASP then calculated the cells in r²SCAN+rVV10 at one k-point, without spin. A cell counts as relaxed if no force is over 0.15 eV/Å. A learned potential proposes how the ions follow a strain or a field, and directions in which it slides are pinned. That can leave one cell's modulus a fifth too high. The moduli are Voigt's averages, an upper bound. Neighbours are counted within 1.32 times the cation's usual distance to its three nearest anions, and their means are over the cations. The mean bond length averages each kind of bond's median. The formation energy is from the elements' crystals and molecules, whose runs had their own cutoff and k-meshes, with no correction. The electrons' responses are plain r²SCAN's. The spectrum is of independent electrons on a finer mesh, with the empty bands raised by HSE06's shift. Tauc's line is fitted where α is 30,000 to 200,000 per cm, and no gap is given where it ends well below the cells' lowest transitions. The index is at 633 nm, from ε∞ in a finite field, with that spectrum's dispersion.", "check_against_measurements": {"summary": "Against measurements on dense films and bulk glasses of oxides and oxynitrides, this method's mean error, and its root-mean-square error in a change, were: density 1% low and 5% (45 cases); Young's modulus 18% low and 21% (29 cases); index 1% high and 3% (34 cases); dielectric constant κ 3% low and 37% (76 cases); Tauc gap 13% low and 23% (31 cases, and 1 with no value). Over amorphous materials of all sorts, they were 1% high and 2% for 50 bond lengths, and 1% high and 13% for 53 coordination numbers. No formation energy or thermal conductivity was compared.", "properties": {"density": {"bar": "met", "least_change_taken_as_resolved": "12%"}, "Young's modulus": {"bar": "missed, with an error in a change of 21% (23% among films), against a bar of 11% and 64% for predicting no change", "least_change_taken_as_resolved": "26%"}, "refractive index": {"bar": "missed, with an error in a change of 4.1% among films, against a bar of 3.5% and 19% for predicting no change", "least_change_taken_as_resolved": "7%"}, "dielectric constant κ": {"bar": "missed, with an error in a change of 37% (45% among films), against a bar of 15% and 90% for predicting no change", "least_change_taken_as_resolved": "57%"}, "Tauc gap": {"bar": "missed, with an error in a change of 23%, against a bar of 9% and 39% for predicting no change", "least_change_taken_as_resolved": "26%"}, "mean bond length": {"bar": "missed, with an error in a change of 2.7% among films, against a bar of 2% and 22% for predicting no change", "least_change_taken_as_resolved": "4%"}, "mean coordination number": {"bar": "missed, with an error in a change of 13% (15% among films), against a bar of 10% and 69% for predicting no change", "least_change_taken_as_resolved": "17%"}}}, "atoms_in_the_cell": {"Al": 10, "Ge": 5, "O": 65, "Ti": 20}, "density_g_per_cm3": 3.723, "youngs_modulus_gpa": 111.12, "mean_coordination": 5.0, "mean_bond_length_angstrom": 1.902, "formation_energy_ev_per_atom": -3.032, "bulk_modulus_gpa": 92.478, "shear_modulus_gpa": 42.747, "failures": [], "structure_from_the_learned_potential": {"cubic_cell_side_angstrom": 10.529, "positions_angstrom": {"Al": [[7.609, 9.135, 2.094], [7.634, 5.312, 7.56], [2.415, 3.129, 3.897], [6.486, 2.815, 6.826], [8.326, 1.201, 5.41], [0.685, 0.783, 7.098], [8.85, 2.844, 8.113], [10.213, 4.235, 5.604], [9.803, 7.246, 6.351], [1.348, 2.993, 8.621]], "Ge": [[9.867, 9.775, 4.408], [8.936, 3.495, 3.371], [3.675, 5.685, 3.07], [9.117, 3.353, 0.41], [5.174, 1.68, 4.266]], "O": [[1.939, 2.809, 10.255], [9.411, 9.792, 0.058], [4.65, 8.683, 0.379], [3.816, 2.604, 4.895], [9.071, 4.319, 7.036], [10.465, 2.245, 7.84], [0.814, 9.824, 3.43], [2.764, 8.883, 9.315], [9.344, 2.677, 4.86], [2.427, 7.299, 6.902], [0.306, 5.887, 6.08], [8.152, 6.928, 6.897], [8.465, 0.166, 3.898], [6.135, 2.767, 0.47], [7.859, 6.611, 2.943], [4.647, 0.215, 5.09], [7.327, 0.197, 1.213], [4.108, 6.733, 9.641], [7.92, 1.744, 7.083], [5.168, 1.381, 2.597], [6.711, 6.022, 8.978], [5.678, 7.422, 5.979], [1.96, 5.983, 10.244], [10.114, 6.003, 1.492], [2.137, 1.874, 2.707], [9.575, 6.919, 9.171], [3.881, 0.741, 0.186], [4.982, 2.089, 7.292], [0.7, 8.104, 0.076], [5.378, 5.6, 3.609], [1.785, 4.604, 7.991], [7.189, 3.668, 8.478], [6.452, 4.615, 6.276], [3.688, 8.49, 4.38], [9.654, 5.005, 4.001], [4.473, 4.026, 9.538], [2.28, 9.186, 1.561], [1.919, 10.292, 6.171], [6.131, 0.373, 9.585], [8.688, 1.982, 9.846], [9.511, 8.094, 4.844], [0.747, 10.196, 8.519], [9.733, 2.833, 1.954], [7.888, 4.582, 0.64], [5.702, 5.723, 0.855], [9.904, 0.274, 5.918], [4.024, 5.327, 7.152], [2.952, 4.233, 2.615], [3.28, 7.064, 2.116], [1.035, 7.169, 3.49], [6.661, 2.094, 5.073], [6.31, 8.986, 3.297], [8.318, 9.438, 8.44], [2.232, 1.863, 7.506], [0.7, 0.638, 0.83], [3.304, 5.774, 4.832], [7.207, 8.105, 0.67], [7.262, 3.742, 3.069], [10.171, 4.163, 9.78], [1.387, 3.798, 5.197], [5.792, 8.521, 8.646], [0.208, 8.285, 7.342], [3.924, 10.079, 7.638], [6.86, 9.658, 6.056], [9.35, 8.67, 2.353]], "Ti": [[9.786, 6.806, 3.077], [3.671, 1.109, 6.67], [2.793, 7.733, 0.216], [3.349, 5.253, 8.981], [10.055, 8.79, 9.058], [5.09, 5.746, 5.707], [4.492, 9.837, 9.448], [6.206, 4.358, 10.02], [6.828, 5.367, 2.323], [2.299, 8.454, 3.282], [7.967, 0.194, 9.93], [5.436, 9.026, 4.794], [5.644, 1.156, 0.871], [0.093, 6.029, 10.296], [2.082, 9.032, 7.477], [2.251, 1.548, 0.96], [7.034, 8.456, 7.309], [5.958, 7.346, 10.229], [2.138, 5.592, 6.339], [0.342, 9.526, 1.39]]}}, "structure_relaxed_by_dft": {"cubic_cell_side_angstrom": 10.546, "positions_angstrom": {"Al": [[7.605, 9.129, 2.088], [7.653, 5.317, 7.574], [2.43, 3.152, 3.883], [6.508, 2.818, 6.845], [8.358, 1.224, 5.431], [0.695, 0.768, 7.114], [8.882, 2.846, 8.139], [10.24, 4.244, 5.625], [9.821, 7.253, 6.37], [1.392, 2.968, 8.625]], "Ge": [[9.879, 9.797, 4.432], [8.946, 3.522, 3.394], [3.658, 5.715, 3.063], [9.138, 3.355, 0.425], [5.204, 1.721, 4.266]], "O": [[1.946, 2.763, 10.27], [9.407, 9.791, 0.058], [4.662, 8.708, 0.379], [3.876, 2.71, 4.852], [9.104, 4.328, 7.063], [10.5, 2.239, 7.871], [0.806, 9.862, 3.434], [2.768, 8.912, 9.336], [9.365, 2.701, 4.884], [2.431, 7.271, 6.974], [0.32, 5.902, 6.089], [8.171, 6.935, 6.916], [8.478, 0.186, 3.929], [6.143, 2.762, 0.448], [7.877, 6.61, 2.943], [4.644, 0.245, 5.075], [7.329, 0.163, 1.199], [4.108, 6.754, 9.69], [7.948, 1.748, 7.108], [5.226, 1.384, 2.598], [6.714, 6.026, 8.985], [5.689, 7.422, 5.973], [1.943, 6.035, 10.191], [10.137, 6.031, 1.516], [2.206, 1.861, 2.712], [9.595, 6.927, 9.189], [3.899, 0.737, 0.177], [4.994, 2.088, 7.289], [0.695, 8.13, 0.092], [5.372, 5.617, 3.59], [1.812, 4.571, 7.979], [7.21, 3.675, 8.487], [6.474, 4.624, 6.283], [3.696, 8.501, 4.394], [9.67, 5.03, 4.027], [4.467, 4.067, 9.532], [2.263, 9.239, 1.565], [1.917, 10.26, 6.184], [6.145, 0.357, 9.6], [8.702, 1.992, 9.869], [9.527, 8.108, 4.866], [0.745, 10.202, 8.546], [9.753, 2.854, 1.982], [7.893, 4.583, 0.648], [5.703, 5.715, 0.841], [9.929, 0.283, 5.94], [4.045, 5.334, 7.129], [2.883, 4.287, 2.6], [3.264, 7.1, 2.103], [1.034, 7.217, 3.511], [6.69, 2.099, 5.1], [6.328, 8.996, 3.321], [8.318, 9.44, 8.46], [2.245, 1.831, 7.503], [0.661, 0.659, 0.861], [3.304, 5.812, 4.833], [7.204, 8.086, 0.68], [7.266, 3.76, 3.088], [10.197, 4.182, 9.828], [1.4, 3.81, 5.198], [5.786, 8.522, 8.659], [0.2, 8.291, 7.371], [3.948, 10.077, 7.64], [6.84, 9.671, 6.087], [9.348, 8.693, 2.367]], "Ti": [[9.789, 6.825, 3.094], [3.701, 1.074, 6.683], [2.774, 7.758, 0.222], [3.371, 5.301, 8.938], [10.077, 8.792, 9.096], [5.118, 5.75, 5.677], [4.499, 9.845, 9.458], [6.209, 4.358, 10.032], [6.837, 5.37, 2.307], [2.291, 8.493, 3.293], [7.982, 0.188, 9.936], [5.436, 9.049, 4.81], [5.651, 1.147, 0.863], [0.088, 6.038, 10.326], [2.069, 9.01, 7.498], [2.256, 1.511, 0.962], [7.044, 8.462, 7.332], [5.953, 7.342, 10.241], [2.14, 5.57, 6.331], [0.327, 9.558, 1.406]]}}, "run_times": ["melt and quench on the learned potential PET-MAD-S 1.6 (with VASP's single points, to correct its pressure), 6 runs (97 to 102 atoms): 7,670 to 9,325 s each on 4 vCPUs (AMD EPYC).", "r²SCAN+rVV10 relaxation in VASP, 6 runs (97 to 102 atoms): 882 to 4,997 s each on 16 vCPUs (AMD EPYC, Intel Xeon).", "r²SCAN response to a field in VASP, 4 runs (97 to 102 atoms): 1,135 to 1,850 s each on 16 vCPUs (AMD EPYC).", "r²SCAN+rVV10 force constants in VASP, 4 runs (97 to 102 atoms): 795 to 1,663 s each on 16 vCPUs (AMD EPYC, Intel Xeon).", "r²SCAN+rVV10 elastic constants in VASP, 5 runs (97 to 102 atoms): 1,374 to 4,908 s each on 16 vCPUs (AMD EPYC, Intel Xeon).", "HSE06 levels in VASP, 4 runs (97 to 102 atoms): 224 to 313 s each on 16 vCPUs (AMD EPYC).", "r²SCAN optical spectrum in VASP, 4 runs (97 to 102 atoms): 551 to 795 s each on 16 vCPUs (AMD EPYC, Intel Xeon).", "r²SCAN+rVV10 elastic constants in VASP, with no result: 8,030 s on 16 vCPUs (AMD EPYC)."]}